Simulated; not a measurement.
{"formula": "Ca2CoHfO6", "space_group": "P2_1/c", "property": "electronic permittivity and Born charges", "method": {"name": "HSE06 perturbation theory, with the ions held, on the structure from r²SCAN+U (U = 2.3 eV on Co), in its magnetic order and averaged over that order's domains", "program": "dft", "known_error": "In our tests of HSE06 on 15 magnetic insulators, beside four in which it gave no value or didn't finish, the electronic permittivity was typically 6% from the measured one, and no crystal's mean error was much over 10%, except in two compounds of Eu, whose values were 20 and 51% too high."}, "notes": ["The indices and the reflectance, at normal incidence, hold well below the gap and above the vibrations, and the polarisability is by Clausius and Mossotti's relation. A single permittivity is a mean over directions, and the single index and the reflectance follow from the mean electronic permittivity. The principal indices are listed lowest first, and the birefringence is their spread.", "Tensors have x along a and y in the plane of a and b, and a Born tensor is that of the atom at its site's listed position, with a row for each direction of the field. An element's sites are numbered in the structure's order.", "The structure's stability wasn't tested in HSE06.", "The values leave out spin–orbit coupling.", "The remaining notes are on the crystal's structure and ground state.", "In our tests on oxides, the gap in r²SCAN with a U missed measured ones by 0.5 eV on average, and was about as often too wide as too narrow.", "r²SCAN+U can choose the wrong magnetic order, or give one to a crystal that really has none."], "caution": "Some of these results are doubtful; see the notes after them.", "values": {"electronic_permittivity": 5.58, "refractive_index": 2.36, "principal_refractive_indices": [2.348, 2.361, 2.38], "birefringence": 0.032, "reflectance_below_the_gap": 0.164, "electronic_polarisability_Å3_per_formula_unit": 16.3, "electronic_permittivity_tensor": [[5.51, 0, -0.01], [0, 5.66, 0], [-0.01, 0, 5.57]], "born_charges_e": [{"site": "Ca", "mean": 2.43, "tensor": [[2.45, 0.13, -0.08], [0.23, 2.42, -0.06], [0.04, -0.1, 2.41]]}, {"site": "Co", "mean": 4.15, "tensor": [[4.15, 0.3, -0.54], [-0.21, 4.18, 0.05], [0.24, 0.06, 4.11]]}, {"site": "Hf", "mean": 6.79, "tensor": [[6.77, 0.76, 1.12], [-0.73, 6.84, -0.05], [-0.91, -0.28, 6.77]]}, {"site": "O1", "mean": -2.61, "tensor": [[-2.99, 1.47, 0.01], [1.67, -3.29, -0.05], [0.17, -0.13, -1.55]]}, {"site": "O2", "mean": -2.65, "tensor": [[-3.19, -1.63, -0.02], [-1.54, -3.18, -0.1], [0.17, -0.02, -1.58]]}, {"site": "O3", "mean": -2.64, "tensor": [[-1.73, -0.03, -0.2], [0.12, -1.46, -0.08], [-0.04, 0.05, -4.73]]}]}, "structure": {"cell": {"a": 5.396, "b": 5.47, "c": 9.329, "beta": 124.77}, "sites": [["Ca", "4e", 0.2388, 0.0429, 0.7484], ["Co", "2a", 0, 0, 0], ["Hf", "2d", 0.5, 0, 0.5], ["O", "4e", 0.1539, 0.2195, 0.4585], ["O", "4e", 0.2375, 0.6994, 0.4587], ["O", "4e", 0.3182, 0.0202, 0.2385]], "relaxed_in": "r²SCAN+U (U = 2.3 eV on Co)", "starting_structure": "a guess, made by putting other elements into a known structure and scaling its cell"}, "ground_state": {"method": "r²SCAN+U", "program": "dft", "energy_above_hull_meV_per_atom": 68, "magnetic_order": "antiferromagnetic"}, "notes_on_the_results": {"notes": ["Those differ slightly, which adds to the error of any difference between the runs, and can by itself fail a check.", "The field's first k-mesh was too coarse, so HSE06's response is from a finer one."]}, "run_times": {"this_property": ["HSE06 single point (40 atoms, 12 k-points, spin-polarised): 87 min on 16 vCPUs (Intel Xeon).", "HSE06 DFPT permittivity and Born charges with their ground state (40 atoms, 12 k-points, spin-polarised): 1.8 h on 32 vCPUs (Intel Xeon).", "PBEsol+U single point, 3 runs (40 atoms, spin-polarised): from 24 s (24 k-points) to 1.7 min (96 k-points) on 16 vCPUs (Intel Xeon), summing to 2.7 min.", "PBEsol+U search for the lowest filling of the orbitals (40 atoms, 6 k-points, spin-polarised, light settings): 11 min on 4 vCPUs (Intel Xeon).", "PBEsol+U single point with band energies, 3 runs (40 atoms, 96 k-points, spin-polarised): from 71 s (bands at 10 k-points) to 4.4 min (bands at 76 k-points) on 16 vCPUs (Intel Xeon), summing to 7.1 min.", "PBEsol+U DFPT permittivity and Born charges with their ground state (40 atoms, 12 k-points, spin-polarised): 17 min on 16 vCPUs (Intel Xeon).", "PBEsol+U DFPT permittivity and Born charges with their ground state (40 atoms, 48 k-points, 192-point k-mesh for the field's response in a reduced basis, spin-polarised): 21 min on 32 vCPUs (Intel Xeon).", "HSE06 DFPT permittivity and Born charges with their ground state (40 atoms, 54 k-points, further k-points of its own for the field's response, spin-polarised): 1.8 h on 32 vCPUs (Intel Xeon).", "Together these used 156 vCPU-hours."]}}